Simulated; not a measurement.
{"material": "amorphous SiO₂/largely crystalline HfO₂ with an oxide layer of 75% Mo and 25% P", "family": "dipole layers between amorphous silica and largely crystalline hafnia", "design": {"dopant": "Mo", "codopant": "P", "share": 25}, "added_cations_1e14_per_cm2": {"Mo": 5.44, "P": 1.81}, "method": "Learned potentials made this structure. NEP89 quenched the two films, and PET-MAD relaxed them, and then, with every mass set to 25 u, melted the middle of the stack at 5000 K, held it at 3200 K for 4.5 ps, cooled it to 1400 K in 9 ps and then to 100 K, and relaxed it. r²SCAN at 500 eV (PAW, Γ point, dipole correction) then relaxed it for up to 12 steps, towards 0.12 eV/Å. Atoms tagged 0 stayed where the potentials put them, and those tagged 2 moved as one body. The undoped stacks' and crystalline oxides' values were calculated beforehand in the DFT code, with the same PAW files. A threshold shift is the vacuum step of a blank, which is the same stack with a layer of HfO₂, less this stack's. In trials with P alone, no chain of bonds joined the silica to the hafnia in 3 of 16 cells. The shift of such a cell is that of two separate faces with the oxide between them, and not of a bonded gate stack.", "check_against_measurements": "This method missed its check: for six elements, differences between mean shifts were 0.32 V off, where 0.25 was allowed and predicting no change gives 0.44. That supports a large change's direction, and not its size. The other quantities are unchecked. No measured shift was compared for Mo. No measured shift was compared for P.", "limits": "There is no silicon channel, gate metal or fixed charge, and the layer was put at the interface by hand. The potentials have no explicit long-range electrostatics. PET-MAD's energies favour large dipoles more than r²SCAN's do, so it probably exaggerates differences between layers. The slab's free faces can set its gap. The melt's height is fixed by an assumed volume for each oxide, which the added thickness mostly repeats.", "note": "This is one small glass. Its step scatters from glass to glass by 0.6 to 1.2 V, depending on the layer, so only the mean of many is a prediction. A state's shares are as the DFT code divides it among the atoms, and another division would give other shares.", "zero_of_the_shifts": "The blank only adds HfO₂ to HfO₂, which should shift nothing, yet its vacuum step lies 0.26 ± 0.05 V from that of the stack with no layer, for an unknown cause. So the zero of these shifts is unsure by about that much, and those from the blank were mostly more negative than the measured ones. This layer's mean shift is negative from the blank and positive from the stack with no layer, so the calculation doesn't show which way it moves a threshold.", "left_out_of_the_mean_because": "the gap was under 0.2 eV", "r2SCAN": {"vacuum_step_hafnia_less_silica_eV": -1.408, "slab_gap_eV": 0.03, "highest_filled_state_shares": {"O": 0.33, "Si": 0.0, "Hf": 0.02, "Mo": 0.64, "P": 0.0}, "lowest_empty_state_shares": {"O": 0.31, "Si": 0.0, "Hf": 0.01, "Mo": 0.67, "P": 0.0}, "threshold_shift_V": -0.414, "largest_force_left_eV_per_angstrom": 0.109, "dopants": {"Mo": {"effective_coordination_number": 3.81, "oxygen_bond_angstrom": 1.803, "share_of_its_oxygens_on_Si": 0.14, "share_of_its_oxygens_on_Hf": 0.23}, "P": {"effective_coordination_number": 3.94, "oxygen_bond_angstrom": 1.536, "share_of_its_oxygens_on_Si": 0.12, "share_of_its_oxygens_on_Hf": 0.38}}, "Si_O_Si_bridges": 45, "oxygens_on_one_Si": 6, "O_O_bonds": 1}, "structure_from_the_learned_potentials": {"cell_angstrom": [10.5, 10.5, 31.0], "elements": "O O Si O O O O O O Si Si Si Si O O Si O Si O O O Si Si O O Si O O Si O O O O Si O Si Si O O Si O O O O O O O O Si O O O Si O O O O Si Si Si Si O Si Si O O O O O Si O O Hf O O Hf O Hf Hf O O O Hf Hf O O Hf O Hf O Hf O O O Hf O Hf O O O O O Hf O O O O O O O O O O O O O O O O Hf O O Hf Hf O O O Hf O O Hf Hf O O O Hf O O Hf Hf O Hf Hf Hf Mo Mo O O O O O Mo O O O O O P Mo O O O O O O Mo O O O O O P O O Mo", "tags": "1100100101001000111011101110101010011110011010010110010101100001001110102121212121212111222222121111122122221112111121111112112222112222122121221111111111111111111111111111111", "positions_angstrom": [[9.556, 1.937, 12.537], [4.258, 8.462, 10.033], [0.344, 5.976, 6.372], [9.718, 9.804, 5.561], [3.053, 3.982, 9.54], [4.152, 6.838, 8.059], [7.251, 0.693, 5.445], [9.043, 4.313, 11.5], [0.529, 8.757, 7.68], [6.806, 9.652, 11.501], [0.458, 9.596, 9.052], [3.5, 6.407, 6.632], [4.304, 5.086, 12.209], [6.832, 5.11, 6.922], [0.654, 3.058, 8.104], [5.507, 4.121, 6.791], [6.922, 10.154, 9.952], [9.483, 8.471, 11.398], [8.016, 5.552, 9.352], [6.113, 8.684, 8.065], [1.169, 2.668, 10.637], [4.61, 3.582, 9.775], [9.145, 5.587, 10.523], [4.323, 5.068, 6.176], [0.382, 8.587, 12.219], [1.668, 9.48, 11.75], [2.881, 4.255, 12.115], [5.189, 3.599, 8.299], [0.312, 2.096, 9.36], [5.562, 2.706, 5.919], [9.003, 6.934, 11.374], [8.28, 10.356, 7.649], [6.044, 0.356, 12.231], [6.818, 10.139, 8.332], [4.544, 0.043, 5.529], [0.416, 1.434, 13.211], [2.009, 4.059, 10.763], [5.875, 8.391, 11.927], [9.672, 9.062, 9.89], [5.759, 1.071, 6.082], [3.595, 9.379, 7.68], [3.958, 6.639, 12.038], [4.847, 2.11, 10.461], [9.48, 6.137, 7.302], [1.078, 5.424, 10.834], [8.721, 3.647, 7.653], [3.735, 7.748, 5.67], [1.683, 9.42, 10.128], [0.486, 8.895, 6.046], [9.291, 2.125, 9.944], [0.11, 5.495, 9.722], [1.92, 6.02, 6.85], [4.563, 8.34, 8.484], [7.196, 2.548, 11.528], [1.916, 9.595, 5.601], [5.19, 4.623, 10.907], [0.292, 7.362, 5.476], [4.308, 8.132, 11.598], [5.763, 1.866, 11.787], [8.717, 0.44, 6.177], [3.476, 9.358, 6.051], [0.119, 4.393, 5.894], [10.071, 3.192, 6.888], [8.771, 2.728, 11.365], [9.642, 1.796, 6.176], [0.574, 0.648, 8.676], [3.133, 9.043, 12.28], [1.345, 0.464, 12.347], [8.26, 4.158, 17.171], [8.234, 5.179, 7.79], [8.296, 9.353, 12.062], [5.866, 0.78, 7.678], [6.619, 5.856, 24.028], [10.063, 2.981, 21.814], [4.87, 6.969, 23.737], [6.639, 6.808, 20.239], [6.617, 4.482, 25.5], [4.986, 4.165, 21.468], [1.371, 3.192, 25.128], [1.376, 7.679, 20.017], [3.12, 4.483, 25.499], [6.71, 5.572, 21.909], [8.37, 8.442, 25.124], [3.372, 1.825, 20.013], [1.372, 9.697, 23.541], [4.929, 0.37, 19.874], [8.376, 4.171, 21.426], [10.098, 8.25, 21.689], [3.118, 5.856, 24.026], [3.119, 9.732, 25.5], [10.12, 0.609, 24.024], [10.12, 4.485, 25.501], [3.12, 2.042, 25.555], [6.62, 7.292, 25.553], [1.374, 9.264, 21.483], [1.371, 4.446, 23.544], [10.03, 6.793, 20.182], [8.443, 2.754, 19.879], [6.706, 3.013, 21.726], [3.012, 0.33, 21.654], [4.95, 5.605, 20.094], [8.368, 4.447, 23.545], [8.37, 3.192, 25.128], [8.373, 7.968, 19.942], [10.12, 2.044, 25.552], [3.119, 7.291, 25.55], [4.87, 1.72, 23.738], [10.12, 7.295, 25.552], [8.373, 0.236, 19.955], [8.82, 1.405, 16.396], [1.319, 2.274, 20.154], [8.368, 9.696, 23.54], [0.35, 5.055, 14.706], [10.186, 0.252, 21.887], [5.094, 2.858, 19.895], [0.951, 10.199, 19.569], [8.369, 6.971, 23.736], [6.61, 6.846, 18.034], [5.758, 3.885, 16.361], [6.694, 1.585, 20.198], [2.793, 0.925, 18.031], [6.603, 0.328, 21.87], [9.99, 1.534, 20.37], [6.619, 0.606, 24.027], [2.958, 5.548, 21.815], [3.225, 3.061, 21.64], [10.119, 9.735, 25.494], [1.371, 8.442, 25.124], [4.869, 9.694, 23.543], [1.371, 1.723, 23.737], [8.331, 9.375, 21.435], [1.364, 3.953, 21.501], [4.871, 4.444, 23.542], [6.62, 2.042, 25.554], [6.62, 9.733, 25.499], [4.87, 8.44, 25.126], [6.496, 8.318, 21.584], [8.369, 1.723, 23.736], [3.119, 0.606, 24.028], [3.222, 6.786, 20.252], [1.369, 6.972, 23.735], [4.839, 9.563, 21.385], [10.119, 5.857, 24.028], [4.871, 3.191, 25.126], [8.211, 6.011, 17.34], [1.786, 10.044, 17.958], [10.37, 0.584, 14.549], [0.287, 10.333, 16.826], [2.965, 3.535, 18.677], [5.707, 9.36, 16.902], [6.6, 1.735, 17.951], [7.181, 2.674, 16.627], [0.672, 2.233, 16.324], [8.14, 6.544, 15.763], [1.262, 2.66, 13.836], [4.559, 7.023, 16.173], [9.731, 6.645, 17.98], [10.24, 1.084, 16.0], [4.954, 7.981, 17.494], [4.923, 2.4, 13.061], [2.885, 6.032, 18.327], [4.816, 8.049, 19.566], [1.199, 4.552, 17.167], [3.014, 4.467, 15.085], [6.615, 2.158, 14.962], [4.892, 3.209, 14.75], [2.951, 8.744, 17.66], [8.257, 5.477, 19.837], [3.791, 2.112, 15.418], [10.151, 5.521, 21.784], [1.122, 4.979, 19.658], [2.087, 4.721, 18.392], [5.027, 4.813, 13.636], [3.216, 8.306, 21.64], [1.392, 3.882, 15.279]]}, "structure_after_r2SCAN": {"cell_angstrom": [10.5, 10.5, 31.0], "elements": "O O Si O O O O O O Si Si Si Si O O Si O Si O O O Si Si O O Si O O Si O O O O Si O Si Si O O Si O O O O O O O O Si O O O Si O O O O Si Si Si Si O Si Si O O O O O Si O O Hf O O Hf O Hf Hf O O O Hf Hf O O Hf O Hf O Hf O O O Hf O Hf O O O O O Hf O O O O O O O O O O O O O O O O Hf O O Hf Hf O O O Hf O O Hf Hf O O O Hf O O Hf Hf O Hf Hf Hf Mo Mo O O O O O Mo O O O O O P Mo O O O O O O Mo O O O O O P O O Mo", "tags": "1100100101001000111011101110101010011110011010010110010101100001001110102121212121212111222222121111122122221112111121111112112222112222122121221111111111111111111111111111111", "positions_angstrom": [[9.542, 1.959, 12.546], [4.253, 8.51, 10.023], [0.344, 5.976, 6.372], [9.718, 9.804, 5.561], [3.051, 3.977, 9.522], [4.152, 6.838, 8.059], [7.251, 0.693, 5.445], [9.08, 4.335, 11.488], [0.529, 8.757, 7.68], [6.804, 9.704, 11.509], [0.458, 9.596, 9.052], [3.5, 6.407, 6.632], [4.289, 5.154, 12.176], [6.832, 5.11, 6.922], [0.654, 3.058, 8.104], [5.507, 4.121, 6.791], [6.916, 10.178, 9.949], [9.48, 8.493, 11.403], [8.014, 5.562, 9.348], [6.113, 8.684, 8.065], [1.165, 2.691, 10.63], [4.608, 3.598, 9.775], [9.146, 5.609, 10.516], [4.323, 5.068, 6.176], [0.377, 8.616, 12.221], [1.654, 9.526, 11.757], [2.873, 4.315, 12.087], [5.189, 3.599, 8.299], [0.309, 2.099, 9.363], [5.562, 2.706, 5.919], [9.011, 6.952, 11.37], [8.28, 10.356, 7.649], [6.081, 0.423, 12.249], [6.818, 10.139, 8.332], [4.544, 0.043, 5.529], [0.412, 1.491, 13.236], [2.008, 4.078, 10.743], [5.855, 8.457, 11.933], [9.671, 9.066, 9.886], [5.759, 1.071, 6.082], [3.595, 9.379, 7.68], [3.924, 6.699, 11.987], [4.862, 2.142, 10.476], [9.48, 6.137, 7.302], [1.082, 5.454, 10.779], [8.721, 3.647, 7.653], [3.735, 7.748, 5.67], [1.675, 9.437, 10.134], [0.486, 8.895, 6.046], [9.289, 2.133, 9.952], [0.101, 5.521, 9.691], [1.92, 6.02, 6.85], [4.563, 8.34, 8.484], [7.192, 2.625, 11.542], [1.916, 9.595, 5.601], [5.174, 4.676, 10.876], [0.292, 7.362, 5.476], [4.295, 8.195, 11.593], [5.764, 1.932, 11.822], [8.717, 0.44, 6.177], [3.476, 9.358, 6.051], [0.119, 4.393, 5.894], [10.071, 3.192, 6.888], [8.771, 2.754, 11.373], [9.642, 1.796, 6.176], [0.574, 0.648, 8.676], [3.126, 9.109, 12.278], [1.312, 0.504, 12.349], [8.168, 4.452, 17.062], [8.234, 5.179, 7.79], [8.292, 9.377, 12.055], [5.866, 0.78, 7.678], [6.584, 6.04, 23.983], [10.043, 3.192, 21.772], [4.835, 7.153, 23.692], [6.6, 7.02, 20.179], [6.583, 4.667, 25.455], [4.966, 4.368, 21.415], [1.337, 3.376, 25.083], [1.335, 7.923, 19.944], [3.086, 4.667, 25.454], [6.676, 5.777, 21.866], [8.336, 8.626, 25.079], [3.353, 2.035, 19.972], [1.338, 9.882, 23.497], [4.929, 0.584, 19.862], [8.362, 4.374, 21.369], [10.072, 8.469, 21.638], [3.084, 6.04, 23.981], [3.085, 9.917, 25.455], [10.085, 0.793, 23.979], [10.085, 4.67, 25.456], [3.086, 2.226, 25.51], [6.586, 7.476, 25.508], [1.33, 9.502, 21.389], [1.337, 4.631, 23.5], [9.992, 7.019, 20.118], [8.432, 2.965, 19.838], [6.691, 3.218, 21.694], [2.989, 0.547, 21.632], [4.905, 5.821, 20.064], [8.334, 4.631, 23.5], [8.336, 3.376, 25.083], [8.332, 8.189, 19.914], [10.085, 2.228, 25.507], [3.084, 7.476, 25.506], [4.835, 1.905, 23.693], [10.085, 7.479, 25.507], [8.34, 0.449, 19.934], [8.811, 1.693, 16.295], [1.306, 2.53, 20.127], [8.334, 9.881, 23.495], [0.217, 5.059, 14.696], [10.142, 0.473, 21.863], [5.083, 3.07, 19.856], [0.852, 10.509, 19.564], [8.335, 7.156, 23.692], [6.607, 7.061, 17.99], [5.619, 3.988, 16.362], [6.679, 1.793, 20.167], [2.823, 1.123, 18.114], [6.578, 0.526, 21.844], [9.99, 1.733, 20.32], [6.585, 0.79, 23.983], [2.912, 5.778, 21.779], [3.204, 3.289, 21.603], [10.084, 9.919, 25.449], [1.336, 8.626, 25.079], [4.835, 9.878, 23.498], [1.337, 1.908, 23.692], [8.296, 9.583, 21.389], [1.337, 4.172, 21.442], [4.836, 4.629, 23.498], [6.586, 2.226, 25.509], [6.586, 9.917, 25.454], [4.836, 8.624, 25.082], [6.458, 8.517, 21.544], [8.335, 1.907, 23.692], [3.085, 0.79, 23.984], [3.178, 7.01, 20.202], [1.335, 7.156, 23.691], [4.806, 9.749, 21.329], [10.084, 6.042, 23.984], [4.836, 3.375, 25.081], [8.177, 6.306, 17.255], [1.772, 10.272, 17.926], [10.397, 0.671, 14.59], [0.082, 10.493, 16.944], [2.975, 3.783, 18.674], [5.696, 9.616, 16.948], [6.627, 1.921, 17.937], [7.147, 2.895, 16.617], [0.718, 2.329, 16.318], [8.159, 6.874, 15.691], [1.253, 2.743, 13.798], [4.681, 7.274, 16.058], [9.697, 6.901, 17.953], [10.219, 1.214, 16.033], [4.832, 8.254, 17.413], [4.889, 2.484, 13.054], [2.874, 6.266, 18.247], [4.774, 8.267, 19.537], [1.217, 4.716, 17.117], [2.94, 4.661, 14.987], [6.563, 2.386, 14.946], [4.821, 3.354, 14.735], [2.966, 8.959, 17.514], [8.23, 5.695, 19.809], [3.662, 2.3, 15.38], [10.129, 5.736, 21.736], [1.123, 5.231, 19.601], [2.093, 4.949, 18.339], [5.019, 4.919, 13.596], [3.166, 8.52, 21.591], [1.364, 3.978, 15.251]]}, "run_times": ["melt and quench of 2 cells with the learned potential PET-MAD, 64 runs (175 atoms): 2,249 to 5,786 s each on 4 vCPUs (AMD EPYC, Intel Xeon).", "r²SCAN relaxation, 127 runs (175 atoms): 171 to 1,363 s each on 16 vCPUs (AMD EPYC, Intel Xeon).", "HSE06 single point, 3 runs (175 atoms): 626 to 751 s each on 16 vCPUs (AMD EPYC).", "r²SCAN relaxation (175 atoms): 1,046 s on 16 vCPUs (Intel Xeon)."]}